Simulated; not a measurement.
{"material": "amorphous SiO₂/largely crystalline HfO₂ with an oxide layer of 75% Ba and 25% Lu", "family": "dipole layers between amorphous silica and largely crystalline hafnia", "design": {"dopant": "Ba", "codopant": "Lu", "share": 25}, "added_cations_1e14_per_cm2": {"Ba": 5.44, "Lu": 1.81}, "method": "Learned potentials made this structure. NEP89 quenched the two films, and PET-MAD relaxed them, and then, with every mass set to 25 u, melted the middle of the stack at 5000 K, held it at 3200 K for 4.5 ps, cooled it to 1400 K in 9 ps and then to 100 K, and relaxed it. r²SCAN at 500 eV (PAW, Γ point, dipole correction) then relaxed it for up to 12 steps, towards 0.12 eV/Å. Atoms tagged 0 stayed where the potentials put them, and those tagged 2 moved as one body. The undoped stacks' and crystalline oxides' values were calculated beforehand in the DFT code, with the same PAW files. A threshold shift is the vacuum step of a blank, which is the same stack with a layer of HfO₂, less this stack's.", "check_against_measurements": "This method missed its check: for six elements, differences between mean shifts were 0.32 V off, where 0.25 was allowed and predicting no change gives 0.44. That supports a large change's direction, and not its size. The other quantities are unchecked. No measured shift was compared for Ba. No measured shift was compared for Lu.", "limits": "There is no silicon channel, gate metal or fixed charge, and the layer was put at the interface by hand. The potentials have no explicit long-range electrostatics. PET-MAD's energies favour large dipoles more than r²SCAN's do, so it probably exaggerates differences between layers. The slab's free faces can set its gap. The melt's height is fixed by an assumed volume for each oxide, which the added thickness mostly repeats.", "note": "This is one small glass. Its step scatters from glass to glass by 0.6 to 1.2 V, depending on the layer, so only the mean of many is a prediction. A state's shares are as the DFT code divides it among the atoms, and another division would give other shares.", "zero_of_the_shifts": "The blank only adds HfO₂ to HfO₂, which should shift nothing, yet its vacuum step lies 0.26 ± 0.05 V from that of the stack with no layer, for an unknown cause. So the zero of these shifts is unsure by about that much, and those from the blank were mostly more negative than the measured ones.", "threshold_shift_of_all_cells_V": {"mean": -1.091, "standard_error": 0.083, "cells": 128, "mean_from_the_stack_with_no_layer": -0.827}, "r2SCAN": {"vacuum_step_hafnia_less_silica_eV": -0.355, "slab_gap_eV": 3.727, "highest_filled_state_shares": {"O": 0.8, "Si": 0.0, "Hf": 0.01, "Ba": 0.02, "Lu": 0.16}, "lowest_empty_state_shares": {"O": 0.6, "Si": 0.05, "Hf": 0.1, "Ba": 0.24, "Lu": 0.01}, "threshold_shift_V": -0.419, "largest_force_left_eV_per_angstrom": 0.108, "dopants": {"Ba": {"effective_coordination_number": 4.62, "oxygen_bond_angstrom": 2.631, "share_of_its_oxygens_on_Si": 0.38, "share_of_its_oxygens_on_Hf": 0.57}, "Lu": {"effective_coordination_number": 5.52, "oxygen_bond_angstrom": 2.203, "share_of_its_oxygens_on_Si": 0.18, "share_of_its_oxygens_on_Hf": 0.73}}, "Si_O_Si_bridges": 45, "oxygens_on_one_Si": 6, "O_O_bonds": 0}, "structure_from_the_learned_potentials": {"cell_angstrom": [10.5, 10.5, 30.0], "elements": "O O O O O O Si O O O O Si O Si O O O O O O Si Si O O O Si O O Si Si O O Si O O O Si Si O O O Si O Si O Si O O O O O Si Si Si O O Si Si O Si O Si O Si O O O Si O O O Si O O O Hf O O O Hf Hf Hf O O O Hf Hf O O O O O O O O O O O Hf O O Hf O Hf O Hf O O Hf Hf O O Hf O O Hf Hf Hf O O O O O Hf Hf Hf O O O O O O Hf O O O Hf Hf O O Hf Hf O O O O O Ba Ba Ba O O O Ba O O Ba Ba Lu Lu O", "tags": "10001101011011010100010001101011110100110100101110011000110110110010001012112222121121221212222111111221211221212112211222212111121221121112221211111111111111111", "positions_angstrom": [[2.686, 4.972, 12.182], [0.661, 9.747, 8.38], [6.392, 0.08, 6.115], [7.056, 6.276, 8.005], [9.552, 1.858, 12.184], [6.684, 4.446, 10.013], [3.548, 4.322, 8.627], [1.132, 2.174, 13.882], [1.014, 5.761, 5.757], [1.945, 9.072, 10.734], [0.014, 8.044, 15.075], [2.032, 4.522, 6.056], [6.173, 7.994, 12.938], [7.036, 9.383, 10.146], [0.21, 8.219, 6.262], [8.81, 2.144, 9.68], [8.786, 9.761, 7.105], [3.667, 5.42, 9.788], [6.623, 9.384, 8.53], [3.448, 2.837, 9.274], [7.683, 5.137, 8.936], [4.893, 8.661, 12.13], [4.848, 4.446, 7.658], [6.923, 8.059, 6.18], [3.56, 4.6, 5.404], [10.239, 6.332, 9.71], [5.11, 4.952, 12.027], [0.083, 6.417, 8.169], [1.542, 10.186, 9.624], [8.781, 2.547, 8.13], [7.491, 7.923, 10.705], [1.129, 6.92, 12.471], [0.816, 8.254, 11.594], [4.082, 7.342, 11.512], [0.452, 0.403, 6.002], [0.127, 4.369, 12.824], [10.4, 6.648, 6.558], [6.131, 1.59, 6.683], [0.775, 5.324, 10.442], [8.796, 7.77, 13.085], [1.228, 3.154, 5.607], [1.124, 5.339, 12.023], [7.602, 1.926, 7.242], [0.953, 1.858, 6.568], [10.306, 7.786, 10.423], [5.069, 4.354, 6.051], [8.778, 5.776, 9.924], [5.638, 9.644, 10.966], [6.827, 3.086, 12.408], [2.431, 1.623, 7.178], [10.278, 2.245, 7.622], [10.245, 2.818, 13.392], [9.427, 1.11, 10.752], [3.51, 1.493, 8.37], [5.62, 2.829, 5.731], [5.017, 1.381, 7.836], [7.498, 7.336, 12.239], [6.623, 4.454, 11.677], [8.871, 6.285, 6.072], [3.899, 5.738, 11.361], [0.531, 0.747, 10.396], [7.275, 6.494, 6.413], [7.504, 5.72, 12.287], [9.791, 8.823, 13.868], [2.263, 4.556, 7.668], [8.531, 4.134, 7.998], [8.289, 10.394, 10.659], [10.399, 9.663, 6.935], [6.222, 5.468, 5.658], [3.064, 0.186, 9.179], [0.295, 9.343, 12.658], [7.186, 9.444, 6.994], [9.183, 9.303, 18.833], [4.026, 10.206, 24.583], [4.005, 9.069, 20.337], [9.302, 7.934, 20.444], [9.263, 2.56, 22.582], [7.523, 7.766, 24.538], [7.528, 10.209, 24.586], [5.774, 3.807, 24.166], [5.805, 2.595, 20.382], [7.525, 1.149, 23.061], [0.673, 10.043, 17.201], [7.631, 6.64, 20.897], [4.024, 2.514, 24.533], [0.435, 0.136, 19.078], [4.029, 6.394, 23.06], [9.276, 0.03, 22.772], [9.288, 4.091, 18.786], [4.023, 4.957, 24.591], [0.732, 9.139, 20.367], [2.269, 2.553, 22.581], [0.529, 4.953, 24.596], [9.271, 7.807, 22.58], [5.778, 0.031, 22.769], [7.133, 5.306, 17.176], [1.873, 1.527, 18.751], [5.861, 6.672, 19.073], [2.13, 2.615, 20.399], [7.558, 9.199, 20.79], [2.51, 4.262, 19.236], [5.778, 9.059, 24.158], [5.771, 2.557, 22.578], [3.988, 5.611, 18.97], [7.524, 4.958, 24.595], [9.27, 2.802, 20.418], [7.481, 3.864, 20.548], [0.519, 2.511, 24.536], [9.273, 3.808, 24.17], [5.801, 8.144, 20.451], [5.777, 5.278, 22.776], [3.984, 1.858, 20.911], [7.526, 6.397, 23.066], [3.986, 6.512, 20.898], [6.215, 9.162, 18.631], [2.279, 9.056, 24.159], [0.529, 6.391, 23.063], [7.617, 0.074, 19.266], [7.533, 1.375, 20.901], [2.285, 7.803, 22.574], [7.518, 2.515, 24.539], [4.033, 7.764, 24.531], [9.277, 5.281, 22.784], [2.378, 7.976, 20.534], [4.025, 1.145, 23.058], [0.54, 5.343, 19.059], [0.503, 6.646, 20.925], [9.296, 1.378, 18.911], [0.475, 1.361, 20.947], [0.534, 7.762, 24.53], [4.679, 9.101, 16.428], [2.277, 5.275, 22.773], [9.276, 9.06, 24.164], [4.232, 6.08, 17.019], [9.302, 6.611, 18.903], [0.527, 10.202, 24.589], [7.625, 5.336, 19.127], [5.529, 0.253, 17.078], [0.478, 3.89, 20.6], [2.274, 0.027, 22.77], [0.524, 1.143, 23.063], [2.275, 3.807, 24.166], [2.208, 6.903, 18.841], [5.778, 7.806, 22.574], [5.233, 1.571, 15.673], [5.912, 1.304, 18.836], [0.702, 5.094, 17.104], [7.214, 1.164, 13.923], [9.188, 5.727, 15.56], [2.321, 7.959, 16.357], [7.504, 0.199, 16.952], [9.075, 10.098, 14.497], [7.84, 7.784, 16.153], [0.564, 2.539, 16.595], [9.208, 3.004, 14.598], [3.982, 9.602, 13.001], [5.391, 4.041, 15.987], [2.905, 1.21, 12.488], [9.139, 9.328, 16.566], [6.02, 7.515, 17.074], [5.284, 4.056, 19.106]]}, "structure_after_r2SCAN": {"cell_angstrom": [10.5, 10.5, 30.0], "elements": "O O O O O O Si O O O O Si O Si O O O O O O Si Si O O O Si O O Si Si O O Si O O O Si Si O O O Si O Si O Si O O O O O Si Si Si O O Si Si O Si O Si O Si O O O Si O O O Si O O O Hf O O O Hf Hf Hf O O O Hf Hf O O O O O O O O O O O Hf O O Hf O Hf O Hf O O Hf Hf O O Hf O O Hf Hf Hf O O O O O Hf Hf Hf O O O O O O Hf O O O Hf Hf O O Hf Hf O O O O O Ba Ba Ba O O O Ba O O Ba Ba Lu Lu O", "tags": "10001101011011010100010001101011110100110100101110011000110110110010001012112222121121221212222111111221211221212112211222212111121221121112221211111111111111111", "positions_angstrom": [[2.652, 4.931, 12.183], [0.661, 9.747, 8.38], [6.392, 0.08, 6.115], [7.056, 6.276, 8.005], [9.494, 1.82, 12.17], [6.628, 4.45, 9.938], [3.548, 4.322, 8.627], [0.961, 2.204, 14.005], [1.014, 5.761, 5.757], [1.921, 9.043, 10.734], [-0.319, 8.028, 15.071], [2.032, 4.522, 6.056], [6.128, 7.852, 12.873], [7.006, 9.337, 10.145], [0.21, 8.219, 6.262], [8.781, 2.104, 9.664], [8.786, 9.761, 7.105], [3.638, 5.424, 9.775], [6.623, 9.384, 8.53], [3.448, 2.837, 9.274], [7.683, 5.137, 8.936], [4.858, 8.582, 12.112], [4.848, 4.446, 7.658], [6.923, 8.059, 6.18], [3.56, 4.6, 5.404], [10.239, 6.319, 9.71], [5.073, 4.882, 11.982], [0.083, 6.417, 8.169], [1.54, 10.19, 9.649], [8.781, 2.547, 8.13], [7.439, 7.841, 10.625], [1.108, 6.886, 12.468], [0.8, 8.234, 11.6], [4.019, 7.29, 11.499], [0.452, 0.403, 6.002], [0.071, 4.33, 12.759], [10.4, 6.648, 6.558], [6.131, 1.59, 6.683], [0.789, 5.316, 10.416], [8.743, 7.671, 12.966], [1.228, 3.154, 5.607], [1.095, 5.307, 12.007], [7.602, 1.926, 7.242], [0.953, 1.858, 6.568], [10.281, 7.766, 10.43], [5.069, 4.354, 6.051], [8.787, 5.735, 9.934], [5.61, 9.569, 10.966], [6.768, 2.948, 12.183], [2.431, 1.623, 7.178], [10.278, 2.245, 7.622], [10.128, 2.814, 13.356], [9.385, 1.065, 10.742], [3.51, 1.493, 8.37], [5.62, 2.829, 5.731], [5.017, 1.381, 7.836], [7.438, 7.224, 12.143], [6.564, 4.374, 11.59], [8.871, 6.285, 6.072], [3.862, 5.691, 11.357], [0.471, 0.702, 10.394], [7.275, 6.494, 6.413], [7.469, 5.606, 12.23], [9.615, 8.791, 13.777], [2.263, 4.556, 7.668], [8.531, 4.134, 7.998], [8.253, 10.339, 10.658], [10.399, 9.663, 6.935], [6.222, 5.468, 5.658], [3.064, 0.186, 9.179], [0.242, 9.285, 12.686], [7.186, 9.444, 6.994], [8.769, 9.423, 18.687], [3.614, 10.326, 24.448], [3.604, 9.202, 20.199], [8.902, 8.067, 20.318], [8.85, 2.679, 22.446], [7.11, 7.886, 24.402], [7.116, 10.328, 24.451], [5.361, 3.927, 24.03], [5.388, 2.647, 20.243], [7.113, 1.268, 22.926], [0.283, 10.16, 17.063], [7.237, 6.762, 20.775], [3.612, 2.633, 24.398], [0.019, 0.247, 18.919], [3.616, 6.513, 22.925], [8.863, 0.149, 22.637], [8.92, 4.208, 18.678], [3.611, 5.076, 24.456], [0.319, 9.255, 20.216], [1.856, 2.673, 22.445], [0.116, 5.073, 24.46], [8.858, 7.927, 22.445], [5.365, 0.15, 22.633], [6.759, 5.343, 17.115], [1.465, 1.647, 18.626], [5.46, 6.754, 18.975], [1.718, 2.714, 20.286], [7.139, 9.318, 20.623], [2.09, 4.371, 19.146], [5.366, 9.178, 24.023], [5.359, 2.676, 22.442], [3.549, 5.739, 18.915], [7.111, 5.078, 24.46], [8.866, 2.892, 20.286], [7.065, 3.943, 20.388], [0.106, 2.631, 24.401], [8.86, 3.928, 24.035], [5.39, 8.259, 20.321], [5.365, 5.397, 22.641], [3.576, 1.921, 20.768], [7.113, 6.516, 22.93], [3.581, 6.663, 20.79], [5.792, 9.269, 18.455], [1.867, 9.175, 24.023], [0.117, 6.51, 22.928], [7.198, 0.178, 19.085], [7.098, 1.454, 20.73], [1.872, 7.922, 22.438], [7.106, 2.635, 24.403], [3.62, 7.884, 24.396], [8.865, 5.401, 22.648], [1.971, 8.125, 20.419], [3.613, 1.264, 22.923], [0.149, 5.455, 18.97], [0.106, 6.768, 20.79], [8.875, 1.494, 18.742], [0.055, 1.464, 20.801], [0.122, 7.881, 24.395], [4.265, 9.034, 16.279], [1.865, 5.395, 22.638], [8.864, 9.18, 24.028], [3.843, 6.044, 16.95], [8.916, 6.74, 18.789], [0.114, 10.322, 24.454], [7.273, 5.463, 19.051], [5.128, 0.185, 16.862], [0.067, 3.987, 20.499], [1.861, 0.147, 22.634], [0.112, 1.263, 22.928], [1.862, 3.927, 24.031], [1.826, 7.018, 18.741], [5.366, 7.926, 22.438], [4.664, 1.43, 15.385], [5.523, 1.47, 18.538], [0.345, 5.271, 17.005], [7.068, 1.224, 13.868], [8.774, 5.744, 15.416], [1.932, 7.811, 16.241], [7.098, 0.256, 16.681], [8.821, 10.056, 14.316], [7.464, 7.812, 16.064], [0.171, 2.666, 16.548], [8.995, 3.054, 14.472], [3.975, 9.493, 13.031], [4.976, 3.76, 16.512], [3.114, 1.251, 13.183], [8.781, 9.35, 16.425], [5.625, 7.476, 16.926], [4.79, 4.134, 19.063]]}, "run_times": ["melt and quench of 2 cells with the learned potential PET-MAD, 64 runs (161 atoms): 1,954 to 5,116 s each on 4 vCPUs (AMD EPYC, Intel Xeon).", "r²SCAN relaxation, 128 runs (161 atoms): 110 to 1,022 s each on 16 vCPUs (AMD EPYC, Intel Xeon).", "HSE06 single point, 4 runs (161 atoms): 421 to 685 s each on 16 vCPUs (AMD EPYC, Intel Xeon)."]}